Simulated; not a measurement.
{"formula": "Rb2SnO2", "space_group": "P2_12_12_1", "property": "electric field gradients and quadrupole couplings", "method": {"name": "r²SCAN", "program": "dft", "known_error": "In our tests on 74 crystals, 83 quadrupole couplings of various elements lay typically 10% from the measured ones, and within 25% four times in five, though small ones can be far off."}, "notes": ["The gradients are for atoms at rest. Vzz is the tensor's principal value of largest size. A coupling is the size of eQVzz/h, for the isotope's tabulated quadrupole moment Q (Stone, IAEA, INDC(NDS)-0833, 2021). A site's number counts its element's sites in the structure's order.", "Spin–orbit coupling is left out, which can move the gradients at and beside Sn. In our tests it moved some heavy elements' by next to nothing, and Bi's in Bi₂Se₃ by over half.", "The remaining notes are on the crystal's structure and ground state.", "The gap in r²SCAN is typically 20 to 30% too narrow, by our tests."], "caution": "Some of these results are doubtful; see the notes after them.", "values": {"sites": {"Rb1": {"Vzz_1e21_V_per_m2": -6.71, "asymmetry": 0.97, "Vzz_axis": "towards a neighbouring O", "isotope": "87Rb", "quadrupole_coupling_size_MHz": 21.7, "highest_NQR_line_MHz": 12.4}, "Rb2": {"Vzz_1e21_V_per_m2": -9.96, "asymmetry": 0.74, "Vzz_axis": "towards a neighbouring O", "isotope": "87Rb", "quadrupole_coupling_size_MHz": 32.1, "highest_NQR_line_MHz": 17.5}, "Sn": {"Vzz_1e21_V_per_m2": -23.7, "asymmetry": 0.4}, "O1": {"Vzz_1e21_V_per_m2": 6.53, "asymmetry": 0.14, "isotope": "17O", "quadrupole_coupling_size_MHz": 4.04, "highest_NQR_line_MHz": 1.21}, "O2": {"Vzz_1e21_V_per_m2": 7.49, "asymmetry": 0.65, "isotope": "17O", "quadrupole_coupling_size_MHz": 4.64, "highest_NQR_line_MHz": 1.3}}}, "structure": {"cell": {"a": 5.776, "b": 7.503, "c": 11.277}, "sites": [["Rb", "4a", -0.0092, 0.107, 0.417], ["Rb", "4a", -0.0055, 0.6443, 0.7615], ["Sn", "4a", -0.0056, 0.6105, 0.4421], ["O", "4a", -0.0171, 0.4169, 0.564], ["O", "4a", 0.1527, 0.8028, 0.5475]], "relaxed_in": "r²SCAN", "starting_structure": "a measured one from the Crystallography Open Database"}, "ground_state": {"method": "r²SCAN", "program": "dft", "energy_above_hull_meV_per_atom": 0, "magnetic_order": "none"}, "notes_on_the_results": {"notes": ["Where the asymmetry is near 1, Vzz's sign and axis say little."]}, "run_times": {"this_property": ["r²SCAN single point with electric field gradients (20 atoms, 80 k-points): 45 s on 4 vCPUs (AMD EPYC)."]}}